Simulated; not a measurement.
{"formula": "ScCuAu4Zn2", "space_group": "R-3m", "property": "Bader charges", "method": {"name": "r²SCAN, with Bader's analysis of the density", "program": "our DFT code", "known_error": "In our tests on over 100 crystals, our DFT code's and VASP's mean charges of an element differed by 0.01 e in the median, and by about 0.3 e at most, in perchlorates, where our DFT code's match a calculation with all the electrons."}, "notes": ["Sites are numbered by element in the order of the structure's list, and are given only where an element's atoms differ by 0.05 e or more.", "A Bader charge is not an oxidation state: in a salt it's usually smaller, and in an alloy it also counts how the atoms share the space.", "Our own script averages the atoms' charges, and gives any maximum of the density on a bond between two like atoms of a non-metal or metalloid to those atoms.", "Electrons between the atoms, as in an electride, count as an atom's unless the density has a maximum there.", "The values leave out spin–orbit coupling."], "structure": {"cell": {"a": 4.525, "c": 21.981}, "sites": [["Sc", "3a", 0, 0, 0], ["Cu", "3b", 0, 0, 0.5], ["Au", "6c", 0, 0, 0.1292], ["Au", "6c", 0, 0, 0.3834], ["Zn", "6c", 0, 0, 0.2529]], "relaxed_in": "r²SCAN", "starting_structure": "a calculated one from the Alexandria database"}, "values": {"mean_charges_e": {"Sc": 1.68, "Cu": 0.36, "Au": -0.76, "Zn": 0.5}, "charges_of_unlike_sites_e": {"Au1": -0.59, "Au2": -0.93}, "mean_basin_volumes_Å3": {"Sc": 10.2, "Cu": 11.3, "Au": 21.0, "Zn": 12.2}}, "ground_state": {"method": "r²SCAN", "program": "our DFT code", "energy_above_hull_meV_per_atom": 69, "magnetic_order": "none"}, "run_times": {"this_property": ["Our DFT code, r²SCAN single point with Bader charges (8 atoms, 864 k-points): 27 s on 4 vCPUs (AMD EPYC)."]}}